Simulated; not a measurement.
{"formula": "GaTaO4", "space_group": "P2/c", "property": "a calculation that gave no result", "of": {"calculation": "a search for hops in a learned potential", "settings": {"ion": "O", "by": "interstitial"}}, "method": {"name": "a search for hops in a learned potential, for the crystal as relaxed in r²SCAN", "program": "UPET 0.3.1, and the DFT code"}, "notes": ["The remaining notes are on the crystal's structure and ground state.", "In a wide-gap oxide of Ti, V, Nb, Ta, Mo or W, the gap in r²SCAN is typically 0 to 15% below the measured edge of absorption, by our tests."], "structure": {"cell": {"a": 4.595, "b": 5.574, "c": 4.966, "beta": 90.53}, "sites": [["Ga", "2e", 0, 0.1617, 0.25], ["Ta", "2f", 0.5, 0.6797, 0.25], ["O", "4g", 0.229, 0.1139, 0.9206], ["O", "4g", 0.2718, 0.386, 0.4194]], "relaxed_in": "r²SCAN", "starting_structure": "a calculated one from the Materials Cloud three-dimensional crystals database, as copied in the data set Massive Atomic Diversity"}, "ground_state": {"method": "r²SCAN", "program": "dft", "energy_above_hull_meV_per_atom": 0, "magnetic_order": "none"}, "notes_on_the_results": {"notes": ["No barrier is given for interstitial O, since the search in the learned potential failed to reach the saddle of a hop that may decide the barrier, and a second search, in PET-OMat, gave no sound path either. So DFT had no sound path to calculate. The search ran in the learned potential PET-MAD, in a supercell of 48 atoms that repeats every 8.7 Å, with the crystal's lattice held. The interstitial and its saddles were then relaxed again in a cell of 288 atoms (14.9 Å), whose energies are given. The potential has no notion of charge. The interstitial can rest in several forms. Form A is at (0.55, 0.03, 0.51), with 2 Ta at 2.04 to 2.21 Å and 1 O at 1.49 Å. Form B, which is 0.01 eV higher, is at (0.32, 0.01, 0.87), with 1 Ga at 1.97 Å, 1 Ta at 2.11 Å and 1 O at 1.45 Å. Form C, which is 0.17 eV higher, is a pair of O atoms 1.46 Å apart that share one O1 site. Form D, which is 0.48 eV higher, is at (0.42, 0.35, 0.33), with 2 Ta at 2.07 Å and 1 O at 1.49 Å. Energies are counted from the interstitial's lowest form. The interstitial's lowest hops are one from form B to form C, of 0.76 Å, with its saddle at 0.23 eV; one from form A to form C, in which the interstitial only turns in place, 2 atoms moving by 0.99 and 0.81 Å, at 0.36 eV; one from form C to form C, in which 3 atoms move together, by 1.59, 0.81 and 0.76 Å, at 0.91 eV; one from form A to form B, in which 2 atoms move together, by 2.98 and 1.18 Å, at 1.08 eV; one from form C to form C, in which 3 atoms move together, by 2.50, 0.76 and 0.76 Å, at 1.18 eV. Of 40 candidate hops, 7 were followed to a saddle, and 1 of those proved to be several hops in a row. As the potential relaxes them, without DFT, the hops that it followed to a saddle cross the crystal along c at 0.91 eV, which is at best an upper limit. That figure doesn't count as a value. As the potential relaxes it, a form of the interstitial has equivalent places 0.5 Å apart, which the search counts as one. No saddle was sought for the step between them, so if the path needs that step, the barrier may be higher. Halfway along, and roughly relaxed by the potential in the smaller cell, 2 hops whose saddles weren't reached lie at 0.27 eV and 0.28 eV. The search broke down there, so that is no result. Their bands had their highest images at 1.67 eV and 3.33 eV when given up, which is no result either. The search was then repeated with PET-OMat as the potential. As the potential relaxes them, without DFT, the hops that it followed to a saddle cross the crystal along c at 0.95 eV, which is at best an upper limit. That figure doesn't count as a value. As the potential relaxes it, a form of the interstitial has equivalent places 0.5 Å apart, which the search counts as one. No saddle was sought for the step between them, so if the path needs that step, the barrier may be higher. Halfway along, and roughly relaxed by the potential in the smaller cell, 2 hops whose saddles weren't reached lie at 0.19 eV (though its saddle is probably over 0.39) and 1.50 eV. The search broke down there, so that is no result. Their bands had their highest images at 10.22 eV and 0.82 eV when given up, which is no result either. Every barrier, place, length and energy here, but the perfect crystal's, comes from structures that the learned potential relaxed and DFT didn't. Fixed settings of the search for hops, unless a run says otherwise: BFGS relaxes the defect's forms to 0.015 eV/Å or for 150 steps, whichever comes first. A band starts with 5 to 9 images between its ends, and has springs of 1 eV/Å² and the improved tangent. FIRE moves it to 0.3 eV/Å or for 25 steps, and then, with its top image climbing and looser limits for the others, to 0.04 eV/Å or for 80 steps. A band that passes a resting place is split there. A top image that hasn't settled is then moved on its own, by BFGS. A hop is given up if its ends relax to other places, if over 0.12 eV/Å is left on its top image, or if an atom jumps over 2.2 Å between images. In a larger cell BFGS relaxes each form and saddle to 0.01 eV/Å or for 110 steps, with a saddle kept from moving along its band. Any band still running 120 minutes into the search is stopped, and so is any relaxation at 180 minutes. Within one search, any second potential only recalculates the energies, with no atom moved, and its figures aren't given here."]}, "run_times": {"this_calculation": ["The learned potential PET-MAD, relaxations and nudged elastic bands for an interstitial's hops (49 atoms, at least 7 paths, minima and saddles relaxed again with 289 atoms): 46 min on 16 vCPUs (Intel Xeon).", "The learned potential PET-OMat, relaxations and nudged elastic bands for an interstitial's hops (49 atoms, at least 16 paths, minima and saddles relaxed again with 289 atoms): 43 min on 16 vCPUs (AMD EPYC).", "Together these used 24 vCPU-hours."]}}